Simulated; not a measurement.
{"layers_of": "PF3", "formula": "PF3", "series": "Only the coverage changes.", "face": "Co(0001)", "about": "Part of a network of reactions for the thermal atomic layer deposition of Co on itself. The slab was cut from the crystal at rev-vdW-DF2's lattice (a = 2.478, c = 4.003 Å), and is 6.0 Å thick, with its lowest 50% of atoms held. It's a magnet in rev-vdW-DF2, with up to 1.7 μB on an atom, and the learned potentials that proposed its structures take no spin. In rev-vdW-DF2's tests of this slab with Cl, CO and an adatom, a finer k-mesh than the energies' moved an energy of adsorption by up to 0.02 eV (1.2%), a wider cell (where the site was the same) by 0.01 eV (0.7%), and more held layers by 0.02 eV (0.9%), where the percentages are of those energies' mean size. r²SCAN+rVV10 makes the clean slab a stronger magnet than rev-vdW-DF2 does (1.80 μB an atom against 1.67), and can stand apart on it: counted from CH₄ and H₂, it puts a C atom 0.67 eV higher, against at most 0.13 on the pure metals without spin.", "method": "Plane-wave PAW DFT in our DFT code. rev-vdW-DF2 made the structures and vibrations, from starts that learned potentials proposed, and r²SCAN+rVV10, optB88-vdW and RPBE are single points on those structures. optB88-vdW is close kin to rev-vdW-DF2, so their agreement shows little. RPBE has no dispersion, so it binds large fragments too weakly, to the slab and to each other. A star marks what is adsorbed. Energies are electronic, with no zero-point energy unless they say so. PET-MAD ran with D3 dispersion. The slab is Co64, with its lowest 32 atoms held, in a cell of 0.85 nm² by 22.5 Å, with a dipole correction. Its k-mesh is 2×2 shifted for structures and 3×3 shifted for energies, which are extrapolated from a Gaussian smearing of 0.2 eV. Each energy had a search for lower electronic states. rev-vdW-DF2's also tested for a magnet, and the other methods have spin only where it found one. Each layer is the lowest that was found with every copy whole and touching the slab, and with no atom of the slab over about 1.8 Å from its site. It has to repeat with the cell, so an order that doesn't fit is missed. Copies may not come within bonding distance, of about 1.25 single bonds, except by metal, Si or B atoms, or as bare P. Nothing here tests a layer against breaking up, or against a compound of the film.", "known_errors": ["Against 9 binding energies of H, O and small molecules on Ru, Rh and Ir, derived from measurements, the mean absolute error was 0.33 eV (29% of the mean size) in rev-vdW-DF2, 0.49 (43%) in r²SCAN+rVV10, 0.33 (29%) in optB88-vdW and 0.29 (25%) in RPBE. In rev-vdW-DF2, all of them were too strong. RPBE's error is mostly that of NH₃ and two alkanes, which it binds too weakly or not at all. In rev-vdW-DF2, 7 differences between them of over 0.2 eV (0.61 on average) were 25% off, and 100% had the right sign. So rev-vdW-DF2 missed our pass mark (0.2 eV and 25%, with differences under 50% off and 85% right in sign). Trends between faces are barely tested. No measured case had a halogen, a precursor or a large ligand, or was on Mo or a compound.", "Against the 7 densest layers seen in vacuum on Ru and Rh, the mean absolute error was 0.10 of a layer (17% of the mean size) in rev-vdW-DF2, 0.14 (23%) in r²SCAN+rVV10, 0.10 (17%) in optB88-vdW and 0.08 (14%) in RPBE. Ours end where one more molecule binds by under 30 kT, partly at assumed temperatures, and Cl's and Br's were 56% and 31% too dense in rev-vdW-DF2, though slow sticking may limit the measured ones. Against 2 measured falls of binding with coverage on Ru, the mean absolute error was 0.18 eV (41% of the mean size) in rev-vdW-DF2, 0.15 (34%) in r²SCAN+rVV10, 0.18 (40%) in optB88-vdW and 0.07 (16%) in RPBE. So rev-vdW-DF2 met our pass mark (20% in the layers, and 0.2 eV and 50% in the falls). No measured case was of a large ligand, or on Mo or a compound.", "For 42 random fragments and faces, a search twice as long from another seed differed by 0.010 eV a copy on average over 216 counts (4% of their mean change with coverage), and 0.24 at worst, where no atom of the slab had moved by over 0.8 Å. Where one had, it was 0.037 eV a copy on average over 69 counts (11% of their mean change with coverage), and 0.23 at worst.", "In 54 random cases with no spin in the narrower cells, VASP's r²SCAN+rVV10 gave the changes in a copy's mean energy with coverage within 0.011 eV of this program's on average (2.4% of their mean size), and 0.05 eV at worst."], "search": "At each count the learned potential PET-MAD began 80 to 96 relaxations, of ordered and random arrangements and of changes to the lowest. Another learned potential also ranked the lowest, with short anneals. DFT relaxed up to 4 of each count, and a lower one may exist.", "reaction": "PF3(g) → PF3*", "how_to_read": "A further copy's energy is the mean for those added since the row before. Structures have z from the clean slab's highest atom. Only the last listed copy vibrates, with everything else still, and it needn't be a typical one.", "clean_face_in_rev-vdW-DF2": {"sides_Å": [[9.91, 0.0], [-4.96, 8.58]], "repeats_of_its_smallest_cell": 16, "work_function_eV": 5.21, "highest_atoms_Å": "Co 0.00 1.43 -1.94; Co -1.24 3.57 -1.94; Co -2.48 5.72 -1.94; Co -3.72 7.87 -1.94; Co 2.48 1.43 -1.94; Co 1.24 3.57 -1.94; Co 0.00 5.72 -1.94; Co -1.24 7.87 -1.94; Co 4.96 1.43 -1.94; Co 3.72 3.57 -1.94; Co 2.48 5.72 -1.94; Co 1.24 7.87 -1.94; Co 7.44 1.43 -1.94; Co 6.20 3.58 -1.94; Co 4.96 5.72 -1.94; Co 3.72 7.87 -1.94; Co 1.24 0.71 0.00; Co 0.00 2.86 0.00; Co -1.24 5.01 0.00; Co -2.48 7.15 0.00; Co 3.72 0.72 0.00; Co 2.47 2.86 0.00; Co 1.24 5.01 0.00; Co 0.00 7.15 0.00; Co 6.19 0.71 0.00; Co 4.95 2.86 0.00; Co 3.72 5.01 0.00; Co 2.48 7.15 0.00; Co 8.67 0.71 0.00; Co 7.43 2.86 0.00; Co 6.19 5.01 0.00; Co 4.95 7.15 0.00"}, "layers": [{"copies": 1, "per_nm²": 1.2, "each_further_copy_eV": {"rev-vdW-DF2": -1.49, "r²SCAN+rVV10": -1.77, "optB88-vdW": -1.48, "RPBE": -0.85, "range": "0.92 eV, 66% of their mean size (0.29 eV without RPBE)", "signs": "agree"}, "in_rev-vdW-DF2": {"copies_by_their_bonds": {"P to 1 Co": 1}, "bonds_to_the_slab_Å": {"P–Co": "2.06"}, "mean_bader_charge_e": -0.12, "work_function_eV": 5.41, "moment_of_the_cell_μB": {"clean": 106.89, "with_it": 106.15}, "largest_move_of_a_slab_atom_Å": 0.1, "the_last_copy's_wavenumbers_cm-1": "18 36 37 178 179 194 344 344 484 796 796 799", "structure_Å": "F -1.80 6.24 2.97; P -1.23 5.00 2.16; F -2.01 3.88 2.96; F 0.14 4.88 2.96"}}, {"copies": 2, "per_nm²": 2.4, "each_further_copy_eV": {"rev-vdW-DF2": -1.52, "r²SCAN+rVV10": -1.82, "optB88-vdW": -1.53, "RPBE": -0.79, "range": "1.03 eV, 73% of their mean size (0.30 eV without RPBE)", "signs": "agree"}, "mean_of_all_copies_eV": {"rev-vdW-DF2": -1.51, "r²SCAN+rVV10": -1.8, "optB88-vdW": -1.51, "RPBE": -0.82}, "in_rev-vdW-DF2": {"copies_by_their_bonds": {"P to 1 Co": 2}, "bonds_to_the_slab_Å": {"P–Co": "2.06"}, "to_the_nearest_other_copy_Å": "3.12", "mean_bader_charge_e": -0.1, "work_function_eV": 5.54, "moment_of_the_cell_μB": {"clean": 106.89, "with_it": 105.38}, "largest_move_of_a_slab_atom_Å": 0.1, "the_last_copy's_wavenumbers_cm-1": "33 40 48 178 179 193 344 344 484 793 800 802", "structure_Å": "F 5.46 6.20 2.93; P 6.19 5.02 2.16; F 7.55 5.07 2.96; F 5.52 3.83 2.96; F 8.01 1.95 2.94; P 8.67 0.74 2.16; F 7.96 -0.42 2.96; F 10.04 0.73 2.96"}}, {"copies": 3, "per_nm²": 3.5, "each_further_copy_eV": {"rev-vdW-DF2": -1.57, "r²SCAN+rVV10": -1.86, "optB88-vdW": -1.59, "RPBE": -0.75, "range": "1.11 eV, 77% of their mean size (0.29 eV without RPBE)", "signs": "agree"}, "mean_of_all_copies_eV": {"rev-vdW-DF2": -1.53, "r²SCAN+rVV10": -1.82, "optB88-vdW": -1.54, "RPBE": -0.8}, "in_rev-vdW-DF2": {"copies_by_their_bonds": {"P to 1 Co": 3}, "bonds_to_the_slab_Å": {"P–Co": "2.06"}, "to_the_nearest_other_copy_Å": "3.11", "mean_bader_charge_e": -0.09, "work_function_eV": 5.64, "moment_of_the_cell_μB": {"clean": 106.89, "with_it": 104.77}, "largest_move_of_a_slab_atom_Å": 0.09, "the_last_copy's_wavenumbers_cm-1": "45 46 55 178 178 193 345 345 483 796 798 804", "structure_Å": "F 6.34 7.14 2.94; P 4.97 7.14 2.15; F 4.29 5.94 2.94; F 4.28 8.32 2.96; F 1.79 1.68 2.95; P 2.48 2.86 2.15; F 1.79 4.05 2.94; F 3.84 2.86 2.95; F -0.66 5.98 2.96; P 0.01 7.16 2.15; F -0.67 8.35 2.94; F 1.39 7.17 2.94"}}, {"copies": 4, "per_nm²": 4.7, "each_further_copy_eV": {"rev-vdW-DF2": -1.61, "r²SCAN+rVV10": -1.9, "optB88-vdW": -1.66, "RPBE": -0.71, "range": "1.19 eV, 81% of their mean size (0.29 eV without RPBE)", "signs": "agree"}, "mean_of_all_copies_eV": {"rev-vdW-DF2": -1.55, "r²SCAN+rVV10": -1.84, "optB88-vdW": -1.57, "RPBE": -0.78}, "in_rev-vdW-DF2": {"copies_by_their_bonds": {"P to 1 Co": 4}, "bonds_to_the_slab_Å": {"P–Co": "2.06"}, "to_the_nearest_other_copy_Å": "3.13", "mean_bader_charge_e": -0.08, "work_function_eV": 5.71, "moment_of_the_cell_μB": {"clean": 106.89, "with_it": 104.15}, "largest_move_of_a_slab_atom_Å": 0.09, "the_last_copy's_wavenumbers_cm-1": "55 55 56 177 178 191 345 346 482 796 802 803", "structure_Å": "F 6.33 7.15 2.94; P 4.96 7.15 2.15; F 4.27 5.97 2.95; F 4.28 8.35 2.94; F 1.81 1.68 2.95; P 2.48 2.86 2.15; F 1.80 4.05 2.94; F 3.86 2.87 2.94; F -0.68 5.97 2.94; P 0.00 7.15 2.15; F -0.69 8.34 2.94; F 1.38 7.16 2.94; F 8.81 2.86 2.94; P 7.44 2.86 2.15; F 6.76 1.67 2.94; F 6.75 4.05 2.94"}}, {"copies": 5, "per_nm²": 5.9, "each_further_copy_eV": {"rev-vdW-DF2": 0.8, "r²SCAN+rVV10": 0.22, "optB88-vdW": 0.78, "RPBE": 2.71, "range": "2.49 eV, 221% of their mean size (0.58 eV without RPBE)", "signs": "agree"}, "mean_of_all_copies_eV": {"rev-vdW-DF2": -1.08, "r²SCAN+rVV10": -1.43, "optB88-vdW": -1.1, "RPBE": -0.08}, "in_rev-vdW-DF2": {"copies_by_their_bonds": {"P to 1 Co": 4, "P to 3 Co": 1}, "bonds_to_the_slab_Å": {"P–Co": "2.06 to 2.77"}, "to_the_nearest_other_copy_Å": "2.31 to 2.52", "mean_bader_charge_e": -0.11, "work_function_eV": 5.73, "moment_of_the_cell_μB": {"clean": 106.89, "with_it": 103.01}, "largest_move_of_a_slab_atom_Å": 0.16, "the_last_copy_is_bonded": "P to 1 Co", "the_last_copy's_wavenumbers_cm-1": "115 119 158 184 188 203 343 395 489 754 811 816", "structure_Å": "F 1.42 7.91 2.85; P 0.43 6.94 2.10; F 1.18 5.60 2.58; F -0.68 6.92 3.21; F 4.00 8.11 2.92; P 4.71 6.97 2.10; F 3.88 5.78 2.74; F 6.00 6.81 3.01; F 6.21 4.10 2.78; P 5.20 3.00 2.25; F 5.80 1.74 2.98; F 4.14 3.31 3.38; F 3.31 0.61 2.61; P 1.92 1.12 2.00; F 2.22 2.67 2.27; F 1.12 0.89 3.34; F -1.69 2.24 2.78; P -0.65 3.23 2.14; F 0.22 3.36 3.46; F -1.41 4.62 2.41"}}, {"copies": 6, "per_nm²": 7.1, "each_further_copy_eV": {"rev-vdW-DF2": 2.81, "r²SCAN+rVV10": 2.02, "optB88-vdW": 2.8, "RPBE": 5.06, "range": "3.04 eV, 96% of their mean size (0.79 eV without RPBE)", "signs": "agree"}, "mean_of_all_copies_eV": {"rev-vdW-DF2": -0.43, "r²SCAN+rVV10": -0.85, "optB88-vdW": -0.45, "RPBE": 0.78}, "in_rev-vdW-DF2": {"copies_by_their_bonds": {"P to 1 Co": 5, "P to 2 Co": 1}, "bonds_to_the_slab_Å": {"P–Co": "2.08 to 2.78"}, "to_the_nearest_other_copy_Å": "2.27 to 2.30", "mean_bader_charge_e": -0.11, "work_function_eV": 5.73, "moment_of_the_cell_μB": {"clean": 106.89, "with_it": 102.45}, "largest_move_of_a_slab_atom_Å": 0.24, "the_last_copy_is_bonded": "P to 2 Co", "structure_Å": "F 3.18 6.52 3.13; P 3.06 5.24 2.24; F 3.27 4.27 3.47; F 1.46 5.22 2.30; F 1.79 2.73 2.57; P 0.26 2.81 2.15; F -0.22 3.91 3.17; F -0.20 1.67 3.15; F -0.89 8.66 2.61; P -0.16 7.32 2.17; F 1.02 7.50 3.19; F -0.86 6.31 3.14; F 7.89 0.24 2.68; P 6.76 1.13 2.08; F 7.61 2.49 2.22; F 6.00 1.35 3.44; F 5.40 5.61 3.23; P 6.11 4.74 2.11; F 5.34 3.41 2.53; F 7.37 4.60 3.02; F -2.78 7.11 2.17; P -3.60 8.50 2.05; F -4.91 7.86 2.59; F -3.09 9.00 3.46"}}], "denser_layers": "The search stopped once further copies bound over 3.5 eV more weakly than a lone one on PET-MAD. Beyond 5 in the cell further copies are unbound against PF3(g) in every method, so those rows are forced packings. A real layer may saturate well before that.", "lower_structures": ["In rev-vdW-DF2, with 6 in the cell, a start in which a copy rose out of contact with the slab ended 2.48 eV a cell lower, so that layer is at best metastable."], "whether_the_methods_agree_on_further_copies": {"margin_eV": 0.05, "on_each_member's_sign": {"agree": 6, "disagree": 0}, "on_each_pair's_order": {"agree": 9, "disagree": 4, "too_close_to_tell": 2}}, "doubts": ["Some of these results are doubtful; see the notes after them."], "notes_on_the_results": {"doubts": ["The layer of 5 changes the cell's moment by -3.9 μB in rev-vdW-DF2, but by -1.8 in r²SCAN+rVV10, so their magnetic states may differ.", "The layer of 6 changes the cell's moment by -4.4 μB in rev-vdW-DF2, but by -1.9 in r²SCAN+rVV10, so their magnetic states may differ."]}, "run_times": ["a search for a fragment's layers with the learned potential PET-MAD (92 atoms): 1,446 s on 16 vCPUs (AMD EPYC).", "anneals by molecular dynamics, and relaxations with a learned potential, and not DFT, 6 runs (68 to 88 atoms): 82 to 178 s each on one shared H100.", "relaxations with a learned potential, and not DFT, 6 runs (68 to 88 atoms): 1 to 2 s each on one shared H100.", "rev-vdW-DF2 relaxation of a slab in our DFT code, 26 runs (64 to 88 atoms): 82 to 1,063 s each on 16 vCPUs (AMD EPYC, Intel Xeon).", "rev-vdW-DF2 single point on a slab in our DFT code, with a search for lower electronic states, 8 runs (64 to 88 atoms): 138 to 636 s each on 16 vCPUs (AMD EPYC, Intel Xeon).", "r²SCAN+rVV10 single point on a slab in our DFT code, with a search for lower electronic states, 7 runs (64 to 88 atoms): 241 to 1,040 s each on 16 vCPUs (AMD EPYC, Intel Xeon).", "optB88-vdW single point on a slab in our DFT code, with a search for lower electronic states, 7 runs (64 to 88 atoms): 142 to 653 s each on 16 vCPUs (AMD EPYC, Intel Xeon).", "RPBE single point on a slab in our DFT code, with a search for lower electronic states, 7 runs (64 to 88 atoms): 124 to 195 s each on 16 vCPUs (AMD EPYC, Intel Xeon).", "rev-vdW-DF2 force constants of an adsorbate by finite differences in our DFT code, 6 runs (68 to 88 atoms): 405 to 692 s each on 16 vCPUs (AMD EPYC, Intel Xeon)."]}